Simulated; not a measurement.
{"formula": "Zn3Al2SeS5", "space_group": "R3", "property": "effective masses", "method": {"name": "r²SCAN without spin–orbit coupling or phonons, as the bare bands' conductivity masses, averaged over each edge's carriers at 300 K", "program": "The DFT code and BoltzTraP2 26.3.1", "known_error": "In our tests against HSE06 with spin–orbit coupling, r²SCAN's mean masses were 8% off for the electrons of 12 semiconductors and 13% off for the holes of nine, which were mostly too light."}, "notes": ["A carrier's mass is the harmonic mean over directions.", "The distance to the next band is the least at one k-point, among the states within 0.1 eV of the edge.", "Coordinates of k are in the reciprocal axes of the conventional cell.", "The remaining notes are on the crystal's structure and ground state.", "The gap in r²SCAN is typically 20 to 30% too narrow, by our tests."], "structure": {"cell": {"a": 6.637, "c": 18.379}, "sites": [["Zn", "9b", 0.0062, 0.3238, 0], ["Al", "3a", 0, 0, 0.165], ["Al", "3a", 0, 0, 0.5028], ["Se", "3a", 0, 0, 0.9435], ["S", "3a", 0, 0, 0.2894], ["S", "3a", 0, 0, 0.6277], ["S", "9b", 0.0244, 0.336, 0.1271]], "relaxed_in": "r²SCAN", "starting_structure": "a calculated one, made by putting other elements into a structure from the Materials Project or the Crystallography Open Database and relaxing it with the learned potential PET-OMat"}, "values": {"electron_mass_mₑ": 0.24, "electron_masses_by_direction_mₑ": {"in the ab plane": 0.24, "along c": 0.25}, "electron_density_of_states_mass_mₑ": 0.24, "effective_density_of_conduction_states_at_300_K_per_cm3": 2.9e+18, "conduction_bottom_at": "Γ", "distance_to_the_next_conduction_band_eV": 0.82, "hole_mass_mₑ": 1.4, "hole_masses_by_direction_mₑ": {"in the ab plane": 3.5, "along c": 0.61}, "hole_density_of_states_mass_mₑ": 4.1, "effective_density_of_valence_states_at_300_K_per_cm3": 2.1e+20, "valence_top_at": "near k = (0.21, −0.09, 0.02)", "distance_to_the_next_valence_band_eV": 0.19}, "ground_state": {"method": "r²SCAN", "program": "dft", "energy_above_hull_meV_per_atom": 28, "magnetic_order": "none"}, "run_times": {"this_property": ["r²SCAN single point with band energies, 3 runs (11 atoms, 50 k-points): from 10 s (bands at 1 k-point) to 22 s (bands at 58 k-points) on 4 vCPUs (AMD EPYC), summing to 49 s.", "r²SCAN single point with band energies, 4 runs (11 atoms, 50 k-points): from 15 s (bands at 320 k-points) to 22 s (bands at 225 k-points) on 16 vCPUs (AMD EPYC), summing to 75 s.", "BoltzTraP2, band interpolation and Boltzmann transport (11 atoms, 4 bands, 551 irreducible k-points): 17 s on 4 vCPUs (Intel Xeon).", "Together these used 24 vCPU-minutes."]}}